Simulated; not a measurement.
{"formula": "CrVI4", "space_group": "P-1", "property": "electric field gradients and quadrupole couplings", "method": {"name": "r²SCAN+U+rVV10 (U = 1 eV on Cr and 1 eV on V)", "program": "dft", "known_error": "In our tests on 74 crystals, none a known magnet or with a U, 83 quadrupole couplings lay typically 10% from the measured ones, but small ones can be far off, and in four salts with nearly degenerate d orbitals Fe's Mössbauer splittings were mostly 1.6 to 3 times too large."}, "notes": ["The gradients are for atoms at rest. Vzz is the tensor's principal value of largest size. A coupling is the size of eQVzz/h, for the isotope's tabulated quadrupole moment Q (Stone, IAEA, INDC(NDS)-0833, 2021). A site's number counts its element's sites in the structure's order.", "Spin–orbit coupling is left out, which can move the gradients at and beside I. In our tests it moved some heavy elements' by next to nothing, and Bi's in Bi₂Se₃ by over half.", "The gradients are those of the magnetic state, whose order, uneven filling of the orbitals or slight distortion can give a site a gradient or an asymmetry that the structure's symmetry forbids. Where it makes a site's atoms differ, the largest is given. An NQR line leaves out the hyperfine field of that order, which would split it.", "The remaining notes are on the crystal's structure and ground state.", "In our tests on five chlorides and bromides, the gap in r²SCAN with a U was up to 1.5 eV too narrow.", "r²SCAN+U+rVV10 can choose the wrong magnetic order, or give one to a crystal that really has none.", "With a U, an order of the d orbitals can distort a crystal far more than it really does."], "caution": "Some of these results are doubtful; see the notes after them.", "structure": {"cell": {"a": 7.827, "b": 8.042, "c": 8.125, "alpha": 104.77, "beta": 117.05, "gamma": 105.05}, "sites": [["Cr", "2i", 0.2494, 0.2482, 0.2491], ["V", "2i", 0.2511, 0.7524, 0.2513], ["I", "2i", 0.0253, 0.0697, 0.7784], ["I", "2i", 0.0431, 0.5932, 0.8113], ["I", "2i", 0.4548, 0.906, 0.6907], ["I", "2i", 0.4772, 0.4307, 0.7211]], "relaxed_in": "r²SCAN+U+rVV10 (U = 1 eV on Cr and 1 eV on V)", "starting_structure": "a calculated one from the Alexandria database"}, "values": {"sites": {"Cr": {"Vzz_1e21_V_per_m2": -6.65, "asymmetry": 0.45, "isotope": "53Cr", "quadrupole_coupling_size_MHz": 24.1, "highest_NQR_line_MHz": 12.5}, "V": {"Vzz_1e21_V_per_m2": 1.03, "asymmetry": 0.67, "isotope": "51V", "quadrupole_coupling_size_MHz": 1.3, "highest_NQR_line_MHz": 0.265}, "I1": {"Vzz_1e21_V_per_m2": -14.7, "asymmetry": 0.86, "Vzz_axis": "towards a neighbouring Cr", "isotope": "127I", "quadrupole_coupling_size_MHz": 245, "highest_NQR_line_MHz": 66.2}, "I2": {"Vzz_1e21_V_per_m2": -8.6, "asymmetry": 0.66, "Vzz_axis": "at 71° to its shortest bond (to Cr)", "isotope": "127I", "quadrupole_coupling_size_MHz": 143, "highest_NQR_line_MHz": 40.1}, "I3": {"Vzz_1e21_V_per_m2": -7.24, "asymmetry": 0.96, "Vzz_axis": "at 71° to its shortest bond (to Cr)", "isotope": "127I", "quadrupole_coupling_size_MHz": 120, "highest_NQR_line_MHz": 32.0}, "I4": {"Vzz_1e21_V_per_m2": -15.5, "asymmetry": 0.92, "Vzz_axis": "at 88° to its shortest bond (to Cr)", "isotope": "127I", "quadrupole_coupling_size_MHz": 258, "highest_NQR_line_MHz": 69.3}}}, "ground_state": {"method": "r²SCAN+U+rVV10", "program": "dft", "energy_above_hull_meV_per_atom": 9, "magnetic_order": "antiferromagnetic", "kind_of_order_is_decided_in_this_method": false}, "notes_on_the_results": {"notes": ["By Löwdin's projections, I1's p orbital along the axis of Vzz holds 1.88 electrons, and the two across it 1.76 each on average; I2's p orbital along the axis of Vzz holds 1.83 electrons, and the two across it 1.77 each on average; I4's p orbital along the axis of Vzz holds 1.88 electrons, and the two across it 1.76 each on average. These counts move charge from anions to cations, so they compare only between sites with like neighbours, and to about 0.03 electron. In our tests an imbalance of under 0.2 electron followed the gradient poorly.", "Where the asymmetry is near 1, Vzz's sign and axis say little.", "The remaining notes are on the crystal's structure and ground state.", "The crystal's relaxation began in space group C2/m with 6 atoms in the primitive cell, and didn't keep that symmetry.", "The magnetic order is undecided, since the lowest states are too close to rank with confidence.", "The gap depends on the order: in r²SCAN+U+rVV10 and on the same k-points, another state, with a net moment of 7.0 μB per formula unit, has a gap that is 0.45 eV narrower.", "Against the structure on which the magnetic orders were first compared, the lowest one's relaxation strains the crystal by up to 2.9% and shifts atoms by up to 0.12 Å.", "The electrons with a U may settle in several states, and this is the lowest that a search found in this cell."]}, "run_times": {"this_property": ["r²SCAN+U+rVV10 single point with electric field gradients (24 atoms, 72 k-points, spin-polarised): 2.5 min on 16 vCPUs (Intel Xeon).", "r²SCAN+U+rVV10 single point (24 atoms, 72 k-points, spin-polarised): 2.5 min on 16 vCPUs (Intel Xeon).", "Together these used 81 vCPU-minutes."]}}